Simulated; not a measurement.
{"formula": "AgRuO3", "space_group": "R-3c", "property": "phonon spectrum", "method": {"name": "harmonic phonons by finite displacements in r²SCAN", "program": "Our DFT code for the forces and phonopy 4.13 for the interpolation, with our own scripts for the force constants and sums", "known_error": "In our tests of r²SCAN, 11 of 136 crystals with a measured structure had an imaginary mode, and in 7 crystals whose lowest mode was at 20i to 73i cm⁻¹, VASP's lay within 9 cm⁻¹ of it."}, "notes": ["The LO–TO splitting is from Born charges and ε∞ found by perturbation theory in our DFT code with PBEsol+U, on the crystal as relaxed in PBEsol+U, with a U of 3.5 eV on Ru, so the longitudinal modes and the highest frequency are less sure than the rest.", "The zone's boundary is listed only where a wave doubles the cell.", "A negative frequency is an imaginary one.", "Wavevectors q are in the reciprocal axes of the conventional cell.", "The remaining notes are on the crystal's structure and ground state.", "r²SCAN can choose the wrong magnetic order, or give one to a crystal that really has none."], "caution": "Some of these results are doubtful; see the notes after them.", "structure": {"cell": {"a": 5.23, "c": 32.234}, "sites": [["Ag", "12c", 0, 0, 0.0694], ["Ru", "12c", 0, 0, 0.1687], ["O", "36f", 0.006, 0.3833, 0.0331]], "relaxed_in": "r²SCAN", "starting_structure": "a calculated one from the Open Quantum Materials Database"}, "values": {"has_imaginary_modes": null, "highest_frequency_cm-1": 631, "optical_frequencies_at_gamma_cm-1": [3, 3, 71, 71, 84, 90, 92, 92, 100, 100, 110, 112, 115, 115, 123, 170, 171, 204, 204, 211, 211, 266, 269, 298, 298, 301, 301, 316, 316, 319, 319, 331, 335, 439, 439, 450, 450, 457, 465, 483, 483, 505, 505, 511, 511, 514, 514, 522, 535, 535, 562, 562, 580, 590, 596, 626, 629], "frequencies_at_zone_boundary_cm-1": {"q = (0, 0, 3/2)": [-4, -4, -4, -4, 63, 63, 79, 79, 79, 79, 87, 87, 110, 110, 110, 110, 134, 134, 170, 170, 207, 207, 207, 207, 268, 268, 299, 299, 299, 299, 318, 318, 318, 318, 333, 333, 444, 444, 444, 444, 461, 461, 490, 490, 490, 490, 513, 513, 513, 513, 551, 551, 551, 551, 574, 574, 594, 594, 628, 628], "q = (0, 1/2, 1)": [50, 56, 66, 66, 68, 74, 76, 81, 83, 90, 92, 93, 96, 96, 123, 128, 130, 137, 194, 195, 210, 211, 215, 223, 257, 259, 262, 268, 270, 277, 284, 288, 312, 315, 324, 325, 423, 425, 480, 481, 487, 492, 495, 498, 499, 500, 508, 514, 516, 526, 542, 552, 566, 567, 578, 581, 600, 600, 624, 628], "q = (1/2, 0, 1/2)": [53, 53, 66, 66, 71, 71, 78, 78, 88, 88, 93, 93, 96, 96, 123, 123, 136, 136, 195, 195, 210, 210, 220, 220, 258, 258, 264, 264, 274, 274, 286, 286, 312, 312, 325, 325, 424, 424, 480, 480, 490, 490, 494, 494, 504, 504, 510, 510, 524, 524, 542, 542, 568, 568, 580, 580, 600, 600, 626, 626]}, "dispersion_cm-1": {"(ζ, 0, 0)": {"ζ = 0": [0, 0, 0, 3, 3, 71, 71, 84, 90, 92, 92, 100, 102, 110, 112, 115, 115, 123, 170, 171, 204, 204, 211, 211, 266, 269, 298, 299, 301, 307, 316, 316, 319, 319, 331, 335, 439, 448, 450, 457, 465, 478, 483, 499, 505, 511, 511, 514, 514, 522, 535, 535, 559, 562, 562, 580, 590, 596, 626, 629], "ζ = 1/8*": [-7, 24, 26, 46, 49, 67, 71, 82, 87, 91, 92, 99, 107, 109, 112, 116, 120, 121, 170, 170, 205, 206, 211, 211, 265, 266, 295, 296, 300, 303, 310, 311, 317, 317, 330, 333, 438, 441, 462, 465, 468, 481, 487, 499, 506, 508, 512, 514, 514, 518, 535, 537, 561, 563, 567, 577, 587, 594, 628, 630], "ζ = 3/4*": [38, 43, 43, 57, 73, 74, 76, 79, 85, 86, 89, 97, 105, 105, 115, 115, 139, 142, 162, 164, 210, 210, 215, 216, 261, 262, 285, 288, 288, 290, 300, 300, 314, 314, 328, 329, 432, 433, 472, 477, 482, 489, 491, 496, 499, 503, 513, 514, 518, 528, 543, 549, 557, 559, 573, 578, 585, 590, 630, 631], "ζ = 3/2": [50, 56, 66, 66, 68, 74, 76, 81, 83, 90, 92, 93, 96, 96, 123, 128, 130, 137, 194, 195, 210, 211, 215, 223, 257, 259, 262, 268, 270, 277, 284, 288, 312, 315, 324, 325, 423, 425, 480, 481, 487, 492, 495, 498, 499, 500, 508, 514, 516, 526, 542, 552, 566, 567, 578, 581, 600, 600, 624, 628]}, "(ζ, ζ, 0)": {"ζ = 0": [0, 0, 0, 3, 3, 71, 71, 84, 90, 92, 92, 100, 102, 110, 112, 115, 115, 123, 170, 171, 204, 204, 211, 211, 266, 269, 298, 299, 301, 307, 316, 316, 319, 319, 331, 335, 439, 448, 450, 457, 465, 478, 483, 499, 505, 511, 511, 514, 514, 522, 535, 535, 559, 562, 562, 580, 590, 596, 626, 629], "ζ = 1/12*": [-5, 29, 30, 51, 55, 67, 71, 82, 86, 90, 92, 99, 107, 109, 112, 118, 119, 123, 169, 169, 205, 207, 212, 212, 264, 265, 294, 294, 300, 303, 308, 309, 316, 317, 330, 332, 437, 440, 464, 466, 471, 482, 489, 499, 505, 509, 509, 513, 516, 519, 534, 538, 560, 564, 569, 577, 586, 594, 628, 630], "ζ = 1/3*": [62, 62, 72, 73, 76, 78, 79, 81, 85, 86, 94, 94, 119, 120, 122, 123, 125, 125, 198, 198, 200, 201, 207, 207, 269, 269, 271, 271, 284, 285, 288, 289, 292, 292, 327, 327, 426, 426, 475, 475, 479, 480, 489, 489, 493, 494, 508, 509, 533, 539, 542, 554, 556, 562, 587, 587, 616, 617, 618, 618], "ζ = 1/2": [50, 56, 66, 66, 68, 74, 76, 81, 83, 90, 92, 93, 96, 96, 123, 128, 130, 137, 194, 195, 210, 211, 215, 223, 257, 259, 262, 268, 270, 277, 284, 288, 312, 315, 324, 325, 423, 425, 480, 481, 487, 492, 495, 498, 499, 500, 508, 514, 516, 526, 542, 552, 566, 567, 578, 581, 600, 600, 624, 628]}, "(0, 0, ζ)": {"ζ = 0": [0, 0, 0, 3, 3, 71, 71, 84, 90, 92, 92, 100, 100, 110, 112, 115, 115, 134, 170, 171, 204, 204, 211, 211, 267, 269, 298, 298, 301, 301, 316, 316, 319, 319, 331, 335, 439, 439, 450, 450, 457, 465, 483, 483, 505, 505, 511, 511, 514, 514, 535, 535, 554, 562, 562, 580, 590, 596, 626, 629], "ζ = 3/4*": [-3, -3, -2, -2, 33, 73, 73, 84, 87, 87, 89, 90, 105, 105, 113, 113, 127, 135, 170, 171, 205, 205, 210, 210, 268, 268, 298, 298, 300, 300, 316, 316, 319, 319, 332, 334, 441, 441, 448, 448, 459, 464, 485, 485, 499, 499, 512, 512, 514, 514, 541, 541, 559, 559, 561, 580, 591, 596, 627, 629], "ζ = 3/2": [-4, -4, -4, -4, 63, 63, 79, 79, 79, 79, 87, 87, 110, 110, 110, 110, 134, 134, 170, 170, 207, 207, 207, 207, 268, 268, 299, 299, 299, 299, 318, 318, 318, 318, 333, 333, 444, 444, 444, 444, 461, 461, 490, 490, 490, 490, 513, 513, 513, 513, 551, 551, 551, 551, 574, 574, 594, 594, 628, 628]}}, "density_of_states": {"bin_width_cm-1": 40, "percent_of_modes": [1, 11, 13, 5, 3, 7, 7, 10, 3, 0, 3, 3, 14, 7, 8, 4], "percent_imaginary": "<0.1"}, "mean_frequency_cm-1": null, "zero_point_energy_meV_per_atom": null, "vibrational_entropy_J_per_K_mol_atoms": null, "isochoric_heat_capacity_J_per_K_mol_atoms": null}, "ground_state": {"method": "r²SCAN", "program": "our DFT code", "energy_above_hull_meV_per_atom": 0, "magnetic_order": "antiferromagnetic"}, "notes_on_the_results": {"notes": ["The force constants are from frozen waves at 4 distinct wavevectors, on a superlattice that is at least 10 Å across. One more wave was calculated, where the interpolation was imaginary.", "It isn't settled whether any mode is imaginary. The lowest calculated mode is 4i cm⁻¹ at q = (0, 0, 3/2). That mode's stiffness is within the calculation's noise of zero. It has 43% of its kinetic energy on Ru, 36% on Ag and 21% on O, and moves the atoms mostly perpendicular to c.", "The optical frequencies at Γ are without the shift of the longitudinal modes, which takes none above the highest.", "The sums over the modes don't count as values, since they need every mode to be real, which is in doubt. With every imaginary mode taken as a real one of the same size, the sums over the zone give a mean frequency of 316 cm⁻¹, a zero-point energy of 58.8 meV per atom, and at 298 K an entropy of 23.8 and a heat capacity of 19.9 J/(K·mol of atoms). The lowest gap in the spectrum runs from 223 to 257 cm⁻¹.", "The forces are those of its calculated antiferromagnetic order at 0 K.", "The dispersion's lines are in the reciprocal axes of the conventional cell, and run from Γ up to the wave that doubles the primitive cell. A point with * is interpolated, which is least sure for the lowest branches, and can make a real mode imaginary. At ζ = 0 the longitudinal modes have their shift for that direction. A mode with * that lies below the lowest calculated one may be the interpolation's own error. Here the interpolation may well make the lowest modes too soft.", "The remaining notes are on the crystal's structure and ground state.", "Without a U, the gap in r²SCAN of a compound with moments on an open d shell can be several times too narrow.", "The ground state leaves out spin–orbit coupling, which is strong on Ru, and can change or remove the moments, and with them the order and any gap."]}, "run_times": {"this_property": ["Our DFT code, r²SCAN single point, 57 runs (spin-polarised): from 32 s (20 atoms, 256 k-points) to 9.1 min (60 atoms, 144 k-points) on 16 vCPUs (AMD EPYC), summing to 3.3 h.", "Our DFT code, PBEsol+U single point, 9 runs (20 atoms, spin-polarised): from 7 s (25 k-points, light settings) to 39 s (200 k-points) on 4 vCPUs (AMD EPYC), summing to 3.0 min.", "Our DFT code, PBEsol+U relaxation (20 atoms, 100 k-points, spin-polarised, 5 steps): 11 s on 16 vCPUs (AMD EPYC).", "Our DFT code, PBEsol+U search for the lowest filling of the orbitals (20 atoms, 16 k-points, spin-polarised, light settings): 9 s on 4 vCPUs (AMD EPYC).", "Our DFT code, PBEsol+U single point with band energies, 2 runs (20 atoms, 196 k-points, spin-polarised): 17 s (bands at 12 k-points) and 29 s (bands at 69 k-points) on 16 vCPUs (AMD EPYC).", "Our DFT code, PBEsol+U DFPT permittivity and Born charges with their ground state (20 atoms, 196 k-points, further k-points of its own for the field's response, spin-polarised): 4.2 min on 16 vCPUs (AMD EPYC).", "phonopy, phonon spectrum and thermal properties from given force constants (20 atoms): 7 s on 4 vCPUs (AMD EPYC).", "phonopy, phonon density of states from given force constants (20 atoms): 3 s on 4 vCPUs (AMD EPYC).", "phonopy, phonon dispersion from given force constants (20 atoms): 2 s on 4 vCPUs (AMD EPYC).", "Together these used 54 vCPU-hours."]}}